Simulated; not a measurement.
{"title": "Diffusion of Cd through TaB₂, by Ta vacancies", "series": ["Cd in conducting borides, oxides and phosphides, on a metal's site", "Guests in TaB₂, on the Ta site"], "method": "Plane-wave PAW DFT in our DFT code, in a neutral periodic cell of the ideal crystal, of fixed size, at 0 K, with no zero-point energy or spin–orbit coupling. The learned potential PET-OMat-S 1.0 proposed starting structures, and gives none of the values. r²SCAN relaxed them with quicker settings: a 2×2×2 k-mesh, a smearing of 0.2 eV, coarser grids, larger cores for a host's late metals, and plane waves that fade out around 390 eV. r²SCAN's energies are single points at those structures, on a 6×6×5 mesh (interpolated from a coarser one) with that cutoff at 390 eV and a search for lower electronic and magnetic states, and are extrapolated from a smearing of 0.1 eV to none. PBEsol, RPBE and optB86b-vdW gave single points on the coarse mesh, with spin only where r²SCAN has moments and with those structures stretched to each one's own lattice, and take r²SCAN's correction for the mesh. Tantalum has 13 valence electrons.", "search": "The potential found 12 forms and tried 82 paths between them. r²SCAN then made 15 relaxations, screened the saddles that could matter by single points, and made 6 climbing-image elastic bands, from bent starts. No saddle's vibrations were calculated. The search allows one vacancy, within 5.6 Å of the guest, and at most one host atom on a wrong site, so it leaves out clusters of vacancies. This is diffusion through the perfect lattice, while in a real film grain boundaries are often much faster.", "definitions": "The migration barrier is the highest saddle of the lowest path found on which the guest can travel without end, over the defect's lowest form. The pair has to travel as a whole, so the vacancy must also get round the guest, or leave it and come back. A binding energy is positive where the two attract. The activation energies are the highest saddle over the lone guest on its site, with and without the cost of making the vacancy, and hold at low temperature while few guests are paired. But where a vacancy costs less than the binding energy, most guests on these sites are paired in equilibrium, so the one with equilibrium vacancies counts from the pair, and equals the migration barrier. Clusters aren't allowed for. A guest that prefers another sort of site has to pay that difference too. A removed host atom joins its own pure element (body-centred cubic Ta; α-rhombohedral B), so energies for different sites aren't for one equilibrium. A relaxation volume is by how much the defect would swell the crystal at a fixed shape (which the bulk modulus also assumes), and directions are on the conventional cell's three axes.", "known_errors": "Against measurements, the main method's activation energies with equilibrium vacancies, taken at a pure element's chemical potential or midway between the two and not at these records' narrower limits, were 51% off on average (2.25 eV, and at worst 101% too high, for Mo in MoSi₂) for 10 cases in TiC, ZrC, NbC, NiAl, MoSi₂, TiSi₂, CoSi₂ and TiN, and 9 were too high. That misses our mark for the values. The other functionals erred alike. The cell's size and the search's limits explain a part. The rest, which wasn't tested, is probably that real samples are off stoichiometry, and diffuse by clusters of defects or along boundaries. So diffusion in a real film may be many decades faster. The barrier wasn't checked apart from the other terms. In tests, a final mesh 1.6 times as dense moved 9 barriers by 0.01 eV on average (0.4% of their size, and 0.03 eV at most), and 21 vacancies' formation energies by 0.03 eV on average (1.4% of their size, and 0.13 eV at most). Cells of twice the size moved 14 barriers by 0.09 eV on average (3.0% of their size, and 0.39 eV at most), and 12 vacancies' formation energies by 0.07 eV on average (2.3% of their size, and 0.29 eV at most). VASP in our DFT code's place moved 7 barriers by 0.01 eV on average (0.3% of their size, and 0.02 eV at most), and 4 vacancies' formation energies by 0.01 eV on average (0.3% of their size, and 0.02 eV at most). The search can miss a lower path or form. Of 53 routes that a test searched again, twice as hard and with other potentials, 4 ended with a saddle or a resting form over 0.1 eV lower, and 2 with one that much higher, by up to 23% of the barrier. Binding energies are less sure in proportion. The denser mesh moved 7 of them by 0.03 eV on average (9% of their size, and 0.06 eV at most), and the larger cells moved 10 by 0.04 eV (10%, and 0.14 eV at most).", "doubts": ["Some of these results are doubtful; see the notes after them."], "host": {"name": "TaB₂", "structure": "AlB₂ type", "space_group": "P6/mmm (191)", "r²SCAN lattice constants, Å": [3.09, 3.09, 3.304], "r²SCAN bulk modulus, GPa": 315, "supercell": "192 sites, at least 12.36 Å from their images", "formation energy, eV per atom": {"r²SCAN": -0.68, "PBEsol": -0.71, "RPBE": -0.63, "optB86b-vdW": -0.66}, "r²SCAN mean Bader charges, e": {"Ta": 1.53, "B": -0.76}}, "values": {"migration barrier, eV": {"r²SCAN": 6.02, "PBEsol": 6.25, "RPBE": 5.79, "optB86b-vdW": 5.91}, "vacancy's formation energy, eV": {"against pure Ta": {"r²SCAN": 0.17, "PBEsol": 0.76, "RPBE": 0.18, "optB86b-vdW": 0.42}}, "binding energy of the lowest pair, eV": {"r²SCAN": 0.05, "PBEsol": 0.04, "RPBE": 0.04, "optB86b-vdW": 0.04}, "activation energy at a fixed concentration of vacancies, eV": {"r²SCAN": 5.97, "PBEsol": 6.21, "RPBE": 5.74, "optB86b-vdW": 5.86}, "r²SCAN binding energy of a pair 5.35 Å apart, eV": 0.05, "the path's highest hop that moves the guest": {"in which": "the guest moves 2.31 Å", "its top over the lowest pair, eV": {"r²SCAN": 0.61, "PBEsol": 0.65, "RPBE": 0.6, "optB86b-vdW": 0.61}}, "directions": "That barrier is for travel within the (0 0 1) plane or any equivalent. A vacancy that goes further than 5.6 Å from the guest wasn't tried, and might open more directions at that barrier.", "migration barrier in all three dimensions (an upper bound), eV": {"r²SCAN": 8.06, "PBEsol": 8.44, "RPBE": 7.62, "optB86b-vdW": 7.99}, "agreement": "r²SCAN, PBEsol, RPBE and optB86b-vdW put the migration barrier from 5.79 to 6.25 eV, a spread of 8% of r²SCAN's value."}, "rates": {"about": "Each is log₁₀ of a rate in s⁻¹, as ν exp(−E/kT) with that functional's energy. ν is 4.1 THz, the frequency in a sine-shaped well of the limiting hop's r²SCAN height, length and mass. That leaves out the entropy and the number of equivalent hops, which can add two or more decades, and an error of 0.1 eV is 0.75 decades at 400 °C.", "one pair's passages over the highest saddle": {"100 °C": {"r²SCAN": -68.7, "PBEsol": -71.8, "RPBE": -65.5, "optB86b-vdW": -67.2}, "400 °C": {"r²SCAN": -32.5, "PBEsol": -34.2, "RPBE": -30.7, "optB86b-vdW": -31.6}, "800 °C": {"r²SCAN": -15.7, "PBEsol": -16.7, "RPBE": -14.6, "optB86b-vdW": -15.1}}}, "the lowest form, in r²SCAN": {"form": "The guest is on a site of Ta, 0.01 Å from its centre. Empty site: Ta (5.3 Å from the guest).", "guest's nearest atoms' distances, Å": {"B": [2.47, 2.47, 2.47, 2.47, 2.47, 2.47, 2.48, 2.48, 2.48, 2.48, 2.48, 2.48], "Ta": [3.09, 3.09, 3.09, 3.1, 3.11, 3.11]}, "guest's Bader charge, e": 0.9, "guest's Bader volume, Å³": 11.5, "guest's moment, μB": 0.0, "relaxation volume, Å³": 0.1, "atoms around the guest (x y z from it, Å)": "B 1.55 -0.89 1.71; B 1.55 -0.89 -1.71; B -1.55 -0.89 -1.71; B -1.55 -0.89 1.71; B 0.00 -1.80 1.70; B 0.00 -1.80 -1.70; B 1.55 0.91 -1.70; B 1.55 0.91 1.70; B -1.56 0.91 1.70; B -1.56 0.91 -1.70; B 0.00 1.81 -1.70; B 0.00 1.81 1.70; Ta 1.54 -2.68 0.00; Ta -1.54 -2.68 0.00; Ta 3.09 0.01 0.00; Ta -3.10 0.01 0.00; Ta 1.55 2.69 0.00; Ta -1.55 2.69 0.00; Ta 0.00 0.00 3.37; Ta 0.00 0.00 -3.37"}, "the highest saddle, in r²SCAN": {"on a hop in which": "an atom of Ta moves 3.09 Å", "that atom's nearest atoms' distances, Å": {"B": [2.1, 2.1, 2.23, 2.23, 2.6, 2.6, 2.6, 2.6], "Cd": [2.62]}, "guest's nearest atoms' distances, Å": {"B": [2.31, 2.31, 2.4, 2.4, 2.4, 2.4, 2.58, 2.58, 2.58, 2.58, 2.92, 2.92], "Ta": [2.62, 2.88, 2.88]}, "guest's Bader charge, e": 0.6, "guest's Bader volume, Å³": 11.9, "guest's moment, μB": 0.05, "relaxation volume, Å³": 7.9, "atoms around the guest (x y z from it, Å)": "B 0.00 1.49 1.76; B 0.00 1.49 -1.76; B -1.55 0.55 -1.74; B -1.55 0.55 1.74; B 1.55 0.55 -1.74; B 1.55 0.55 1.74; B -1.50 -1.29 1.66; B 1.50 -1.29 1.66; B 1.50 -1.29 -1.66; B -1.50 -1.29 -1.66; Ta 0.00 -2.62 0.00; Ta -1.58 2.41 0.00; Ta 1.58 2.41 0.00; B 0.00 -2.10 2.03; B 0.00 -2.10 -2.03; Ta -3.03 -0.38 0.00; Ta 3.03 -0.38 0.00; Ta 0.00 -0.31 3.44; Ta 0.00 -0.31 -3.44"}, "path": {"about": "Energies here are r²SCAN's with the quicker settings, over form A, which is the lowest with the final ones. These hops can be repeated without end, and each round advances the guest by 1.55 Å along [1 1 0] on average.", "forms": {"A": {"energy, eV": 0.0, "form": "The guest is on a site of Ta, 0.01 Å from its centre. Empty site: Ta (5.3 Å from the guest)."}, "B": {"energy, eV": 0.03, "form": "The guest is on a site of Ta, 0.39 Å from its centre. Empty site: Ta (2.7 Å from the guest)."}}, "hops": [{"from": "B", "to": "B", "in which": "an atom of Ta moves 3.09 Å", "top, eV": 5.98}, {"from": "B", "to": "B", "in which": "the guest moves 2.31 Å", "top, eV": 0.57}]}, "notes_on_the_results": {"doubts": ["In r²SCAN this ideal crystal would gain by forming vacancies at any chemical potentials, so a real one probably differs from it, and nothing is given for an equilibrium.", "The final run for another saddle fell 0.12 eV into another electronic or magnetic state, and the atoms weren't relaxed again."]}, "run_times": ["r²SCAN relaxation of the perfect supercell, in our DFT code (192 atoms): 106 s on 16 vCPUs (AMD EPYC).", "r²SCAN single points at the full cutoff, on the fine mesh with a search for lower electronic states, and on the coarse mesh, in our DFT code, 2 runs (191 to 192 atoms): 726 to 793 s each on 16 vCPUs (AMD EPYC).", "single points in PBEsol, RPBE, optB86b-vdW, in our DFT code, 2 runs (191 to 192 atoms): 202 to 213 s each on 8 vCPUs (AMD EPYC).", "relaxations of a reference crystal or molecule in each functional, in our DFT code, 8 runs (1 to 36 atoms): 5 to 49 s each on 8 vCPUs (AMD EPYC, AMD EPYC 9755, Intel Xeon 6975P-C).", "a search for forms and paths with the learned potential PET-OMat-S 1.0, which only proposes structures (191 atoms): 3,620 s on 8 vCPUs (AMD EPYC).", "a stretch of the search for the lowest path, which is many r²SCAN relaxations and elastic bands, in our DFT code (191 atoms): 184 s on one H100.", "r²SCAN single points at the full cutoff, on the fine mesh with a search for lower electronic states, and on the coarse mesh, in our DFT code, 7 runs (191 to 192 atoms): 31 to 57 s each on one H100.", "single points in PBEsol, RPBE, optB86b-vdW, in our DFT code, 2 runs (191 to 192 atoms): 24 to 66 s each on one H100.", "a search for single sites' forms with the learned potential PET-OMat-S 1.0, which only proposes structures, 2 runs (191 to 192 atoms): 60 to 785 s each on 4 vCPUs (AMD EPYC, Intel Xeon).", "r²SCAN relaxations of one site, in our DFT code, 2 runs (191 to 192 atoms): 107 to 149 s each on 8 vCPUs (AMD EPYC, AMD EPYC 9755)."]}